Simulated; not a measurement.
{"formula": "CaIr2Al3", "space_group": "Cmcm", "property": "plasma frequency and Fermi velocity", "method": {"name": "r²SCAN", "program": "The DFT code and BoltzTraP2 26.3.1", "known_error": "In our tests on 28 metals, its plasma frequencies missed the measured ones by 13% in the median and were mostly too high, most of all in the magnets Fe and FeSn, at 1.7 and 2.6 times the measured."}, "notes": ["BoltzTraP2 interpolated the bands from 2974 irreducible k-points. The sums over the Fermi surface are at 300 K, without spin–orbit coupling. The plasma frequency is Drude's, unscreened. All electrons are taken to have one mean free path λ, which isn't calculated. Correlations that make electrons heavier are left out."], "values": {"plasma_frequency_eV": 3.63, "rms_fermi_velocity_1e5_m_per_s": 4.79, "resistivity_times_mean_free_path_1e-16_ohm_m2": 19.9, "lowest_plasma_frequency_eV": 3.46, "highest_plasma_frequency_eV": 3.9, "resistivity_times_mean_free_path_along_best_axis_1e-16_ohm_m2": 16.7, "resistivity_times_mean_free_path_along_worst_axis_1e-16_ohm_m2": 22.1}, "structure": {"cell": {"a": 9.761, "b": 7.963, "c": 5.595}, "sites": [["Ca", "4c", 0, 0.1444, 0.25], ["Ir", "8e", 0.2897, 0, 0], ["Al", "4c", 0, 0.5396, 0.25], ["Al", "8g", 0.1925, 0.7731, 0.25]], "relaxed_in": "r²SCAN", "starting_structure": "a calculated one from the Alexandria database"}, "ground_state": {"method": "r²SCAN", "program": "dft", "energy_above_hull_meV_per_atom": 50, "magnetic_order": "none"}, "notes_on_the_results": {"notes": ["The plasma frequency is 3.90 eV along b, 3.51 along a and 3.46 along c, with a root mean square of 3.63. On their own k-mesh, these sums have 0.40 states per eV and atom at the Fermi level.", "The resistivity times λ is 16.7 × 10⁻¹⁶ Ω m² along b, 22.0 along c and 22.1 along a, with a harmonic mean of 19.9."]}, "run_times": {"this_property": ["r²SCAN single point with band energies, 11 runs (12 atoms, 200 k-points): from 8 s (bands at 64 k-points) to 27 s (bands at 1,071 k-points) on 16 vCPUs (AMD EPYC), summing to 3.4 min.", "BoltzTraP2, band interpolation and Boltzmann transport, 5 runs (12 atoms, 6 bands): from 4 s (64 irreducible k-points) to 53 s (2,974 irreducible k-points) on 4 vCPUs (AMD EPYC), summing to 75 s.", "Together these used 59 vCPU-minutes."]}}